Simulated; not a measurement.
{"formula": "Zn3As2", "space_group": "P4_2/nmc", "property": "relaxed structure and ground state", "method": {"name": "PBEsol", "program": "VASP 6.6.1", "in_general": "The crystal is relaxed with density functional theory in VASP, a plane-wave PAW code, using PBEsol, a GGA functional, with spin. DFT starts from a learned potential's guess (PET-MAD or PET-OMat) where that lies near the starting structure, and from the starting structure too where the guess goes far. A few collinear magnetic orders are tried wherever a moment survives, and the relaxation keeps the starting symmetry unless such an order lowers it. All this is at 0 K, for perfectly ordered crystals, without zero-point energy, spin–orbit coupling, a Hubbard U or long-range dispersion forces. VASP gives the energies, forces and stresses, and our own optimiser moves the atoms and the cell, with the stress corrected for the finite cutoff."}, "values": {"volume_Å3_per_atom": 19.94, "density_g_per_cm3": 5.76, "formation_energy_eV_per_atom": -0.096, "band_gap_eV": 0.0, "magnetic_order": "none"}, "structure": {"origin_choice": 2, "cell": {"a": 8.28, "c": 11.634}, "sites": [["Zn", "8g", 0.25, 0.0253, 0.1374], ["Zn", "8g", 0.25, 0.5014, 0.3913], ["Zn", "8g", 0.25, 0.5231, 0.8664], ["As", "4c", 0.75, 0.25, -0.001], ["As", "4d", 0.25, 0.25, 0.4975], ["As", "8f", -0.0015, 1.0015, 0.25]], "relaxed_in": "PBEsol", "starting_structure": "a calculated one from the Materials Project", "before_relaxation": {"space_group": "P4_2/nmc", "origin_choice": 2, "cell": {"a": 8.327, "c": 11.736}, "sites": [["Zn", "8g", 0.25, 0.0304, 0.1362], ["Zn", "8g", 0.25, 0.5032, 0.3962], ["Zn", "8g", 0.25, 0.528, 0.8601], ["As", "4c", 0.75, 0.25, 0.0033], ["As", "4d", 0.25, 0.25, 0.4963], ["As", "8f", 0.0023, 0.9977, 0.25]]}}, "notes_on_the_results": {"notes": ["Relaxed Zn₃As₂: space group P4_2/nmc, 40 atoms in the primitive cell, 19.94 Å³ per atom, 5.76 g/cm³", "Neighbours: Zn1 has 4 As (3 at 2.47 and 1 at 2.78 Å) and 4 Zn (1 at 2.96, 2 at 3.09 and 1 at 3.18 Å) [ZnAs₄ tetrahedron, uneven bonds, angles 104 to 115°]. Zn2 has 4 As (1 at 2.41, 1 at 2.42 and 2 at 2.65 Å) and 5 Zn (1 at 2.96 and 4 at 3.09 Å) [ZnAs₄ tetrahedron, uneven bonds, angles 103 to 118°]. Zn3 has 4 As (1 at 2.45, 2 at 2.47 and 1 at 2.73 Å) and 3 Zn (2 at 3.09 and 1 at 3.18 Å) [ZnAs₄ tetrahedron, uneven bonds, angles 104 to 114°]. As1 has 6 Zn (2 at 2.41, 2 at 2.45 and 2 at 2.78 Å). As2 has 6 Zn (2 at 2.42, 2 at 2.47 and 2 at 2.73 Å). As3 has 6 Zn (4 at 2.47 and 2 at 2.65 Å).", "Formation energy: −0.096 eV per atom, from hcp Zn (space group P6_3/mmc) and grey As (space group R-3m).", "Magnetism: no moments. No lower state came from starting with parallel spins.", "Band gap (PBEsol): none, as the valence and conduction bands overlap, by at least 0.04 eV. The density of states at the Fermi level, averaged over about 0.1 eV, is under 0.02 per eV per atom."]}, "run_times": {"this_calculation": ["The learned potential PET-MAD, first guess at the structure, which DFT may not use (40 atoms): 9 s on 4 vCPUs (AMD EPYC).", "VASP, PBEsol single point, 4 runs (40 atoms): from 3.4 min (8 k-points, spin-polarised, light settings) to 10 min (36 k-points, spin-polarised, light settings) on 32 vCPUs, summing to 26 min.", "The learned potential PET-OMat, finite-difference Hessian to precondition DFT's relaxation (40 atoms): 12 s on 4 vCPUs (AMD EPYC).", "VASP, PBEsol relaxation (40 atoms, 36 k-points, 4 steps): 20 min on 32 vCPUs (Intel Xeon).", "VASP, PBEsol single point with band energies (40 atoms, 64 k-points, bands at 151 k-points): 63 min on 32 vCPUs (AMD EPYC).", "Together these used 58 vCPU-hours."]}}